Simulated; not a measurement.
{"formula": "ScNi4As2", "space_group": "P4_2/mnm", "property": "Bader charges", "method": {"name": "r²SCAN, with Bader's analysis of the density", "program": "our DFT code", "known_error": "In our tests on over 100 crystals, our DFT code's and VASP's mean charges of an element differed by 0.01 e in the median, and by about 0.3 e at most, in perchlorates, where our DFT code's match a calculation with all the electrons."}, "notes": ["A Bader charge is not an oxidation state: in a salt it's usually smaller, and in an alloy it also counts how the atoms share the space.", "Our own script averages the atoms' charges, and gives any maximum of the density on a bond between two like atoms of a non-metal or metalloid to those atoms.", "Electrons between the atoms, as in an electride, count as an atom's unless the density has a maximum there."], "values": {"mean_charges_e": {"Sc": 1.62, "Ni": -0.05, "As": -0.7}, "mean_basin_volumes_Å3": {"Sc": 10.8, "Ni": 11.6, "As": 17.4}}, "structure": {"cell": {"a": 7.046, "c": 3.71}, "sites": [["Sc", "2a", 0, 0, 0], ["Ni", "8i", 0.1551, 0.589, 0], ["As", "4f", 0.2827, 0.2827, 0]], "relaxed_in": "r²SCAN", "starting_structure": "a calculated one from the Materials Project"}, "ground_state": {"method": "r²SCAN", "program": "our DFT code", "energy_above_hull_meV_per_atom": 0, "magnetic_order": "none"}, "run_times": {"this_property": ["Our DFT code, r²SCAN single point with Bader charges (14 atoms, 450 k-points): 28 s on 4 vCPUs (AMD EPYC)."]}}